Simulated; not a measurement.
{"material": "amorphous Nb₂O₅ on monolayer WSe₂", "family": "amorphous insulators on monolayer channels", "design": {"channel": "WSe2", "host": "Nb", "guest": null, "share": 0.5, "nitrogen": 0}, "what": "one periodic stack of amorphous Nb₂O₅ and monolayer WSe₂, with two interfaces", "formula": "Nb34W12H8O89Se24", "method": "A stack is periodic, with one perfect trigonal prismatic sheet of 12 formula units between the two faces of a film of the insulator. The film was melted and quenched alone by the learned potential PET-MAD, with every mass set to 25 u, and four hydrogens on each face, which extra anions balance (two H₂O in an oxide). Restraints kept it within 21 Å, the anions apart, and each hydrogen on an anion near its face. That potential, with D3's dispersion, laid the sheet on the film and set the stack's height. Then r²SCAN+rVV10 relaxed its atoms for up to about eight steps at Γ, and r²SCAN at one other k-point lined up the sheet and the film's middle by the potentials at their atoms. The insulator's edges are medians over 6 cells of the glass alone, which PET-MAD quenched and r²SCAN relaxed. They are from PBE0 with 1/ε∞ of exact exchange, in one snapshot of PET-MAD's zero-point and 300 K vibrations. The sheet is cut from the 2H crystal, as r²SCAN+rVV10 relaxes that. Its edges are the free sheet's in HSE06, each moved as spin–orbit coupling moves r²SCAN's. The code is our DFT code, but for the crystal, the spin–orbit shifts and the glass's ε∞, which are VASP's.", "check_against_measurements": {"summary": "This method failed its check, against 20 barriers for holes by photoemission on MoS₂ and WS₂ of one or more layers. A change of insulator was 1.31 eV off (root mean square), where 0.5 was allowed and predicting no change gives 1.28. The values were 1.0 eV off, and the worst, one each of TiO₂ and ZnO, 2.5 eV. Three changes of channel on silica were 0.95 eV off, against 0.57. Six conduction edges by internal photoemission were from 0.4 eV too low to 1.4 eV too high. These figures are from before hydrogen was tethered to the anions in the melt. The channel's gap, which the barrier for electrons subtracts, is unchecked, as are the density, the permittivity and the bonds.", "properties": {}}, "caveats": ["The barriers rest on the dipoles of the film's faces, which the potential and the assumed amount of hydrogen set, and the standard errors leave that out. The potential feels no long-range field, and nothing keeps a film unpolarised. So a stack's barriers are for the film's middle, between faces whose own can differ by 2 eV. An insulator that is grown on a sheet may meet it quite differently, and its screening of the sheet's gap isn't included.", "A stack has a gap if r²SCAN gives it over 0.3 eV at its one k-point. The others are averaged in, and the mean is unsound if they are the majority.", "By our own rule, a cell is partly crystallised if its cations' strongest Bragg peak is over half a perfect crystal's. Glassy ones have 0.15 to 0.4 of it, and some lie between.", "The hybrid's gaps of these glasses can miss those of real films by about 2 eV either way. Silica's is 9.9 eV against a measured 8.9 (Afanas'ev and Stesmans, 2000).", "The quick quench leaves defects in some films, such as molecules of water, or silicon with under four anions."], "this_stack": {"electron_barrier_ev": 0.034, "hole_barrier_ev": 3.471, "r2scan_gap_at_one_k_point_ev": 1.295}, "mean_of_all_stacks": {"electron_barrier_ev": -0.594, "hole_barrier_ev": 4.099, "percent_with_a_gap": 100.0}, "partly_crystallised": false, "strongest_bragg_peak_of_the_cations": 0.182, "closest_pair_across_without_hydrogen": {"atoms": "Se–O", "angstrom": 2.94}, "hydrogens_on_no_anion": 0, "oxygens_with_two_or_more_hydrogens": 1, "quench_ps": 15.0, "structure_from_learned_potential": {"lattice_angstrom": [[11.424, 0.0, 0.0], [-5.712, 9.894, 0.0], [0.0, 0.0, 27.182]], "sites_fractional": [["W", 0.1717, 0.674, 0.0652], ["Se", 0.8384, 0.3405, 0.0036], ["Se", 0.8369, 0.3399, 0.1256], ["W", 0.3374, 0.0059, 0.0644], ["Se", 0.0051, 0.6757, 0.0046], ["Se", 0.0042, 0.6734, 0.1262], ["W", 0.1714, 0.1737, 0.0649], ["Se", 0.8381, 0.8404, 0.0037], ["Se", 0.837, 0.8402, 0.1264], ["W", 0.3382, 0.5063, 0.0652], ["Se", 0.0043, 0.1734, 0.0037], ["Se", 0.0044, 0.1733, 0.1258], ["W", 0.5044, 0.84, 0.0649], ["Se", 0.172, 0.5068, 0.0046], ["Se", 0.1707, 0.5064, 0.1262], ["W", 0.5037, 0.3395, 0.0644], ["Se", 0.1707, 0.0067, 0.0036], ["Se", 0.1722, 0.0076, 0.1261], ["W", 0.6711, 0.6741, 0.0648], ["Se", 0.3374, 0.3402, 0.0034], ["Se", 0.3384, 0.3396, 0.1261], ["W", 0.8373, 0.0063, 0.0649], ["Se", 0.504, 0.6728, 0.0037], ["Se", 0.5045, 0.6735, 0.1263], ["W", 0.6709, 0.1727, 0.0643], ["Se", 0.3374, 0.839, 0.0034], ["Se", 0.3381, 0.8407, 0.1263], ["W", 0.8382, 0.5071, 0.0646], ["Se", 0.5041, 0.1731, 0.0031], ["Se", 0.504, 0.1722, 0.1249], ["W", 0.0043, 0.8413, 0.0653], ["Se", 0.6712, 0.5069, 0.0035], ["Se", 0.6714, 0.5069, 0.1251], ["W", 0.0043, 0.3399, 0.0649], ["Se", 0.671, 0.0059, 0.0034], ["Se", 0.6708, 0.0071, 0.126], ["Nb", 0.6932, 0.4331, 0.7875], ["O", 0.3466, 0.0055, 0.6616], ["O", 0.1999, 0.0742, 0.7447], ["Nb", 0.5178, 0.1416, 0.6874], ["Nb", 0.9843, 0.4186, 0.7533], ["O", 0.2411, 0.7215, 0.3555], ["Nb", 0.0555, 0.6041, 0.5923], ["Nb", 0.583, 0.0613, 0.4265], ["O", 0.8671, 0.8581, 0.392], ["O", 0.775, 0.9469, 0.5159], ["Nb", 0.746, 0.2538, 0.5713], ["O", 0.0658, 0.5494, 0.8101], ["Nb", 0.374, 0.1687, 0.7986], ["O", 0.6636, 0.7799, 0.583], ["O", 0.4392, 0.0862, 0.4459], ["O", 0.0265, 0.1717, 0.3349], ["Nb", 0.8575, 0.851, 0.5499], ["O", 0.2578, 0.7698, 0.4917], ["O", 0.283, 0.4081, 0.716], ["O", 0.951, 0.2694, 0.2385], ["O", 0.0387, 0.5224, 0.3021], ["O", 0.4627, 0.0789, 0.2839], ["O", 0.9227, 0.006, 0.599], ["O", 0.6548, 0.5749, 0.3989], ["O", 0.5685, 0.4812, 0.6242], ["O", 0.2641, 0.024, 0.8358], ["O", 0.8824, 0.5368, 0.747], ["O", 0.9168, 0.8173, 0.7599], ["O", 0.0972, 0.1596, 0.6819], ["O", 0.6508, 0.2642, 0.6374], ["O", 0.3539, 0.2739, 0.2932], ["O", 0.9913, 0.6142, 0.6599], ["O", 0.7733, 0.612, 0.6827], ["O", 0.556, 0.326, 0.3501], ["O", 0.5891, 0.0243, 0.6907], ["Nb", 0.4432, 0.2131, 0.4943], ["O", 0.4193, 0.3059, 0.5535], ["O", 0.8103, 0.3105, 0.7947], ["O", 0.3738, 0.7311, 0.7026], ["O", 0.8808, 0.3537, 0.6944], ["O", 0.5107, 0.3196, 0.2174], ["O", 0.14, 0.5205, 0.7185], ["O", 0.6846, 0.8133, 0.6813], ["O", 0.6374, 0.5451, 0.7804], ["O", 0.4597, 0.7196, 0.5235], ["O", 0.1895, 0.5737, 0.6224], ["O", 0.0358, 0.0934, 0.4276], ["O", 0.2036, 0.4003, 0.3059], ["Nb", 0.934, 0.1769, 0.4], ["O", 0.4536, 0.1043, 0.7527], ["O", 0.642, 0.3395, 0.7203], ["O", 0.8634, 0.3203, 0.5163], ["O", 0.8016, 0.4856, 0.46], ["O", 0.8516, 0.4492, 0.6], ["O", 0.1218, 0.5284, 0.5317], ["O", 0.4891, 0.8585, 0.6065], ["O", 0.0494, 0.8795, 0.6669], ["Nb", 0.5345, 0.8403, 0.6685], ["Nb", 0.6868, 0.4187, 0.4003], ["O", 0.0388, 0.7868, 0.3567], ["Nb", 0.4183, 0.7446, 0.3747], ["O", 0.4587, 0.679, 0.3255], ["O", 0.8427, 0.5098, 0.3617], ["Nb", 0.7138, 0.7388, 0.4279], ["Nb", 0.0715, 0.9239, 0.802], ["O", 0.8053, 0.5124, 0.8497], ["O", 0.1951, 0.0728, 0.3582], ["O", 0.7755, 0.7326, 0.4908], ["Nb", 0.9531, 0.4926, 0.4847], ["O", 0.2651, 0.176, 0.4767], ["Nb", 0.025, 0.3502, 0.2998], ["O", 0.1301, 0.8021, 0.7527], ["O", 0.9803, 0.6323, 0.5275], ["O", 0.0293, 0.3124, 0.4463], ["O", 0.3313, 0.0251, 0.535], ["Nb", 0.1665, 0.2449, 0.7454], ["O", 0.9063, 0.2927, 0.3542], ["Nb", 0.0443, 0.1875, 0.6048], ["Nb", 0.0517, 0.6307, 0.3597], ["O", 0.0373, 0.545, 0.9129], ["Nb", 0.5175, 0.2631, 0.2843], ["Nb", 0.2048, 0.0491, 0.6664], ["O", 0.0851, 0.2139, 0.5358], ["O", 0.5383, 0.3541, 0.4541], ["O", 0.566, 0.9763, 0.4894], ["O", 0.0305, 0.0469, 0.8186], ["O", 0.8303, 0.7154, 0.5968], ["O", 0.0505, 0.5647, 0.4241], ["O", 0.0327, 0.7873, 0.8538], ["O", 0.396, 0.2399, 0.6736], ["Nb", 0.2952, 0.6203, 0.4945], ["Nb", 0.2265, 0.2549, 0.3409], ["O", 0.9406, 0.2621, 0.6091], ["Nb", 0.1846, 0.8722, 0.5199], ["O", 0.2917, 0.4426, 0.4963], ["O", 0.5803, 0.7813, 0.4194], ["O", 0.6037, 0.2353, 0.535], ["Nb", 0.3887, 0.3355, 0.6159], ["Nb", 0.6089, 0.9029, 0.5439], ["O", 0.1604, 0.7874, 0.5868], ["O", 0.2705, 0.3319, 0.4002], ["O", 0.2987, 0.2848, 0.797], ["Nb", 0.7928, 0.445, 0.6703], ["O", 0.7107, 0.3608, 0.2736], ["O", 0.2118, 0.129, 0.6071], ["Nb", 0.287, 0.5493, 0.6719], ["O", 0.2503, 0.3786, 0.6204], ["O", 0.1281, 0.8921, 0.45], ["O", 0.5443, 0.2891, 0.8255], ["O", 0.6861, 0.2458, 0.4124], ["O", 0.1032, 0.3495, 0.8855], ["Nb", 0.1732, 0.2721, 0.4748], ["O", 0.4683, 0.6265, 0.6477], ["O", 0.0351, 0.283, 0.7695], ["O", 0.6929, 0.074, 0.5802], ["O", 0.5022, 0.9471, 0.3723], ["Nb", 0.9821, 0.7344, 0.7147], ["Nb", 0.0629, 0.94, 0.3979], ["O", 0.3186, 0.6156, 0.4273], ["Nb", 0.9879, 0.605, 0.8559], ["Nb", 0.6746, 0.6714, 0.638], ["O", 0.0354, 0.9077, 0.5342], ["O", 0.7621, 0.0602, 0.4177], ["H", 0.4641, 0.023, 0.3107], ["H", 0.5987, 0.3725, 0.2027], ["H", 0.9841, 0.2448, 0.21], ["H", 0.7732, 0.4177, 0.2991], ["H", 0.0482, 0.2555, 0.8766], ["H", 0.7691, 0.2163, 0.8026], ["H", 0.1618, 0.3884, 0.8575], ["H", 0.0551, 0.47, 0.9073]]}, "structure_after_r2scan": {"lattice_angstrom": [[11.424, 0.0, 0.0], [-5.712, 9.894, 0.0], [0.0, 0.0, 27.182]], "sites_fractional": [["W", 0.1732, 0.6619, 0.0624], ["Se", 0.8406, 0.329, 0.0004], ["Se", 0.8391, 0.328, 0.1236], ["W", 0.3397, 0.9943, 0.0618], ["Se", 0.0064, 0.6645, 0.0019], ["Se", 0.0064, 0.6618, 0.1239], ["W", 0.1738, 0.162, 0.0623], ["Se", 0.8402, 0.8288, 0.0008], ["Se", 0.8389, 0.8286, 0.1241], ["W", 0.3401, 0.4944, 0.0624], ["Se", 0.0065, 0.1617, 0.001], ["Se", 0.0064, 0.1618, 0.1235], ["W", 0.506, 0.8279, 0.062], ["Se", 0.1741, 0.4952, 0.0015], ["Se", 0.1732, 0.4949, 0.1239], ["W", 0.5057, 0.3273, 0.0619], ["Se", 0.1725, 0.9948, 0.0009], ["Se", 0.1745, 0.9959, 0.1239], ["W", 0.6733, 0.6626, 0.0621], ["Se", 0.3395, 0.3281, 0.0006], ["Se", 0.34, 0.328, 0.1237], ["W", 0.8392, 0.9945, 0.0623], ["Se", 0.5062, 0.6611, 0.0007], ["Se", 0.5065, 0.6619, 0.1237], ["W", 0.6734, 0.1617, 0.0617], ["Se", 0.3389, 0.8272, 0.0004], ["Se", 0.3401, 0.8285, 0.1236], ["W", 0.8404, 0.495, 0.0621], ["Se", 0.5062, 0.1612, 0.0002], ["Se", 0.5065, 0.1603, 0.1229], ["W", 0.0061, 0.8296, 0.063], ["Se", 0.6733, 0.4951, 0.0008], ["Se", 0.6736, 0.4954, 0.1227], ["W", 0.0062, 0.3286, 0.0623], ["Se", 0.6731, 0.9945, 0.0005], ["Se", 0.6725, 0.9951, 0.1234], ["Nb", 0.6903, 0.4456, 0.7898], ["O", 0.3514, 0.0132, 0.6633], ["O", 0.2111, 0.0788, 0.7431], ["Nb", 0.5188, 0.1501, 0.6913], ["Nb", 0.9673, 0.4182, 0.7503], ["O", 0.2416, 0.7218, 0.3536], ["Nb", 0.0445, 0.6008, 0.5908], ["Nb", 0.5772, 0.0626, 0.427], ["O", 0.8699, 0.8739, 0.3941], ["O", 0.7788, 0.9493, 0.5177], ["Nb", 0.7511, 0.2475, 0.5782], ["O", 0.0543, 0.5602, 0.8056], ["Nb", 0.3702, 0.1799, 0.7993], ["O", 0.6603, 0.768, 0.5811], ["O", 0.4421, 0.0933, 0.4535], ["O", 0.0252, 0.1819, 0.3386], ["Nb", 0.8624, 0.8503, 0.5522], ["O", 0.2656, 0.7797, 0.4913], ["O", 0.2578, 0.3936, 0.7176], ["O", 0.9381, 0.2625, 0.2428], ["O", 0.0305, 0.5196, 0.3043], ["O", 0.4614, 0.0866, 0.2865], ["O", 0.9274, 0.0003, 0.6001], ["O", 0.6593, 0.5842, 0.4033], ["O", 0.6144, 0.4638, 0.6307], ["O", 0.2554, 0.0387, 0.837], ["O", 0.873, 0.5453, 0.7443], ["O", 0.9151, 0.8265, 0.7569], ["O", 0.0868, 0.147, 0.6835], ["O", 0.6486, 0.2556, 0.6411], ["O", 0.3547, 0.2825, 0.2958], ["O", 0.9809, 0.6205, 0.6586], ["O", 0.7771, 0.6387, 0.6852], ["O", 0.5576, 0.3453, 0.349], ["O", 0.5858, 0.0263, 0.6962], ["Nb", 0.4591, 0.2261, 0.5021], ["O", 0.4362, 0.3353, 0.5593], ["O", 0.8011, 0.3171, 0.7942], ["O", 0.3862, 0.704, 0.6975], ["O", 0.8661, 0.3599, 0.6936], ["O", 0.5091, 0.3165, 0.2172], ["O", 0.1301, 0.5175, 0.7155], ["O", 0.6633, 0.7989, 0.676], ["O", 0.636, 0.5583, 0.7814], ["O", 0.4657, 0.7225, 0.5212], ["O", 0.1765, 0.5681, 0.6221], ["O", 0.0411, 0.1071, 0.4317], ["O", 0.1991, 0.4064, 0.3076], ["Nb", 0.9332, 0.1856, 0.4039], ["O", 0.4581, 0.1142, 0.7568], ["O", 0.6367, 0.3508, 0.7215], ["O", 0.8658, 0.3034, 0.5234], ["O", 0.8051, 0.4471, 0.4568], ["O", 0.846, 0.4425, 0.6029], ["O", 0.1296, 0.5337, 0.5301], ["O", 0.4813, 0.8419, 0.6072], ["O", 0.0576, 0.8845, 0.6646], ["Nb", 0.5355, 0.853, 0.6695], ["Nb", 0.684, 0.4239, 0.4001], ["O", 0.0421, 0.7933, 0.3604], ["Nb", 0.4177, 0.7464, 0.3741], ["O", 0.4658, 0.6851, 0.3256], ["O", 0.8422, 0.5198, 0.3637], ["Nb", 0.7157, 0.7505, 0.4296], ["Nb", 0.0723, 0.9294, 0.7982], ["O", 0.8094, 0.5244, 0.849], ["O", 0.188, 0.0811, 0.3578], ["O", 0.779, 0.7384, 0.4909], ["Nb", 0.9578, 0.4655, 0.4836], ["O", 0.2752, 0.1885, 0.486], ["Nb", 0.0166, 0.3479, 0.3024], ["O", 0.1274, 0.8152, 0.7543], ["O", 0.9581, 0.5952, 0.5276], ["O", 0.0253, 0.326, 0.4502], ["O", 0.3395, 0.0362, 0.5418], ["Nb", 0.1396, 0.2252, 0.7489], ["O", 0.9015, 0.2977, 0.3589], ["Nb", 0.0446, 0.1889, 0.6056], ["Nb", 0.0531, 0.6341, 0.3613], ["O", 0.0528, 0.5613, 0.9093], ["Nb", 0.5202, 0.2714, 0.2836], ["Nb", 0.2093, 0.0568, 0.6662], ["O", 0.0791, 0.2163, 0.5374], ["O", 0.548, 0.3612, 0.4588], ["O", 0.5716, 0.9849, 0.493], ["O", 0.0371, 0.0692, 0.8024], ["O", 0.8307, 0.7055, 0.5949], ["O", 0.0563, 0.5709, 0.4241], ["O", 0.0292, 0.8008, 0.8512], ["O", 0.4001, 0.2491, 0.676], ["Nb", 0.2995, 0.626, 0.4931], ["Nb", 0.2292, 0.2683, 0.3422], ["O", 0.9321, 0.2531, 0.6143], ["Nb", 0.1989, 0.8875, 0.5188], ["O", 0.2919, 0.4466, 0.4971], ["O", 0.5795, 0.7901, 0.4208], ["O", 0.6101, 0.2395, 0.5407], ["Nb", 0.3989, 0.3568, 0.6217], ["Nb", 0.612, 0.9043, 0.5441], ["O", 0.1518, 0.7828, 0.5817], ["O", 0.2702, 0.3359, 0.4035], ["O", 0.2893, 0.2895, 0.7958], ["Nb", 0.7742, 0.4587, 0.6692], ["O", 0.7132, 0.3637, 0.2771], ["O", 0.2227, 0.1461, 0.6084], ["Nb", 0.2656, 0.5261, 0.6711], ["O", 0.2278, 0.3669, 0.6233], ["O", 0.1444, 0.9156, 0.4504], ["O", 0.5385, 0.3048, 0.8264], ["O", 0.6638, 0.2359, 0.4039], ["O", 0.1262, 0.3741, 0.8819], ["Nb", 0.178, 0.2735, 0.4767], ["O", 0.457, 0.5506, 0.6402], ["O", 0.0146, 0.2814, 0.7651], ["O", 0.6877, 0.0628, 0.5873], ["O", 0.4941, 0.9477, 0.3737], ["Nb", 0.9798, 0.7408, 0.7129], ["Nb", 0.0647, 0.9473, 0.3983], ["O", 0.3174, 0.6151, 0.4259], ["Nb", 0.9927, 0.619, 0.8553], ["Nb", 0.667, 0.6583, 0.6341], ["O", 0.0369, 0.9021, 0.5333], ["O", 0.7608, 0.0688, 0.4212], ["H", 0.4768, 0.0354, 0.3118], ["H", 0.5806, 0.3951, 0.201], ["H", 0.9623, 0.2266, 0.2147], ["H", 0.7755, 0.4271, 0.3014], ["H", 0.0607, 0.2821, 0.8729], ["H", 0.7611, 0.2247, 0.805], ["H", 0.1965, 0.4005, 0.8572], ["H", 0.0807, 0.4937, 0.9026]]}, "definitions": "The barrier for holes is the channel's valence edge less the insulator's, and that for electrons is the insulator's conduction edge less the channel's. By our own rule, the glass's valence edge passes over one filled level for every 20 anions, which in oxides usually puts it 0.2 to 0.7 eV under the highest, and with nitrogen can put it further. Its conduction edge passes over up to as many empty levels that are spread over fewer than ten atoms.", "run_times": ["r²SCAN and HSE06 on the channel in our DFT code, 2 runs (3 to 12 atoms): 24 to 45 s each on 16 vCPUs (AMD EPYC, Intel Xeon).", "melt, quench and vibrations of the glass with PET-MAD, 6 runs (98 atoms): 1,696 to 1,790 s each on 4 vCPUs (Intel Xeon).", "r²SCAN relaxation of the glass in our DFT code, 6 runs (98 atoms): 217 to 749 s each on 16 vCPUs (AMD EPYC, Intel Xeon).", "levels of the glass in our DFT code, once with HSE06 and twice with dielectric-dependent PBE0, 6 runs (98 atoms): 242 to 459 s each on 16 vCPUs (AMD EPYC).", "melt and quench of the film with PET-MAD, 16 runs (131 atoms): 1,383 to 2,954 s each on 4 vCPUs (AMD EPYC, Intel Xeon).", "relaxation of the sheet on the film with PET-MAD and D3, 16 runs (167 atoms): 386 to 960 s each on 4 vCPUs (AMD EPYC, Intel Xeon).", "r²SCAN+rVV10 relaxation of the stack in our DFT code, 16 runs (167 atoms): 91 to 175 s each on 16 vCPUs (AMD EPYC, Intel Xeon)."]}